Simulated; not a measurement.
{"material": "amorphous Al₅₁Si₄₉ oxide", "family": "silicate glasses and oxynitrides", "design": {"base": "Al", "second": "Si", "second_percent": 49, "third": null, "third_percent": 0, "fourth": null, "fourth_percent": 0, "nitrogen": 0}, "nominal_atomic_percent": {"Al": 18.58, "O": 63.57, "Si": 17.85}, "method": "One cell of this glass, which learned potentials quenched from the melt and DFT then relaxed. One cell's values scatter about the glass's. Springs kept the hot anions from pairing. So fast a quench leaves more disorder than a real glass has, and the composition may really crystallise or unmix. VASP then calculated the cells in r²SCAN+rVV10 at one k-point, without spin. A cell counts as relaxed if no force is over 0.15 eV/Å. A learned potential proposes how the ions follow a strain or a field, and directions in which it slides are pinned. That can leave one cell's modulus a fifth too high. The moduli are Voigt's averages, an upper bound. Neighbours are counted within 1.32 times the cation's usual distance to its three nearest anions, and their means are over the cations. The mean bond length averages each kind of bond's median. The formation energy is from the elements' crystals and molecules, whose runs had their own cutoff and k-meshes, with no correction. The electrons' responses are plain r²SCAN's. The spectrum is of independent electrons on a finer mesh, with the empty bands raised by HSE06's shift. Tauc's line is fitted where α is 30,000 to 200,000 per cm, and no gap is given where it ends well below the cells' lowest transitions. The index is at 633 nm, from ε∞ in a finite field, with that spectrum's dispersion.", "check_against_measurements": {"summary": "Against measurements on dense films and bulk glasses of oxides and oxynitrides, this method's mean error, and its root-mean-square error in a change, were: density 1% low and 5% (45 cases); Young's modulus 18% low and 21% (29 cases); index 1% high and 3% (34 cases); dielectric constant κ 3% low and 37% (76 cases); Tauc gap 13% low and 23% (31 cases, and 1 with no value). Over amorphous materials of all sorts, they were 1% high and 2% for 50 bond lengths, and 1% high and 13% for 53 coordination numbers. No formation energy or thermal conductivity was compared.", "properties": {"density": {"bar": "met", "least_change_taken_as_resolved": "12%"}, "Young's modulus": {"bar": "missed, with an error in a change of 21% (23% among films), against a bar of 11% and 64% for predicting no change", "least_change_taken_as_resolved": "26%"}, "refractive index": {"bar": "missed, with an error in a change of 4.1% among films, against a bar of 3.5% and 19% for predicting no change", "least_change_taken_as_resolved": "7%"}, "dielectric constant κ": {"bar": "missed, with an error in a change of 37% (45% among films), against a bar of 15% and 90% for predicting no change", "least_change_taken_as_resolved": "45%"}, "Tauc gap": {"bar": "missed, with an error in a change of 23%, against a bar of 9% and 39% for predicting no change", "least_change_taken_as_resolved": "26%"}, "mean bond length": {"bar": "missed, with an error in a change of 2.7% among films, against a bar of 2% and 22% for predicting no change", "least_change_taken_as_resolved": "4%"}, "mean coordination number": {"bar": "missed, with an error in a change of 13% (15% among films), against a bar of 10% and 69% for predicting no change", "least_change_taken_as_resolved": "17%"}}}, "atoms_in_the_cell": {"Al": 18, "O": 61, "Si": 17}, "density_g_per_cm3": 2.481, "youngs_modulus_gpa": 84.643, "mean_coordination": 4.029, "mean_bond_length_angstrom": 1.71, "formation_energy_ev_per_atom": -3.034, "bulk_modulus_gpa": 57.315, "shear_modulus_gpa": 33.753, "failures": [], "structure_from_the_learned_potential": {"cubic_cell_side_angstrom": 10.924, "positions_angstrom": {"Al": [[10.698, 9.07, 5.522], [2.512, 9.588, 6.073], [10.707, 0.364, 7.099], [9.031, 5.147, 9.618], [0.505, 0.345, 9.721], [5.52, 6.698, 8.197], [1.396, 0.864, 1.628], [3.699, 0.371, 10.35], [9.421, 3.48, 6.845], [9.387, 8.669, 8.796], [5.27, 0.327, 6.152], [6.762, 6.828, 5.196], [6.937, 4.355, 7.257], [1.191, 4.959, 9.664], [5.91, 9.154, 3.924], [2.666, 6.713, 7.533], [0.293, 4.004, 3.003], [4.113, 4.292, 9.084]], "O": [[7.47, 1.062, 1.59], [3.689, 1.611, 9.089], [2.777, 2.792, 6.84], [8.438, 4.146, 8.243], [9.794, 3.904, 4.001], [0.535, 2.636, 1.571], [9.311, 8.822, 2.076], [6.22, 3.209, 0.946], [6.183, 9.785, 2.37], [3.202, 6.139, 3.445], [8.888, 8.955, 10.386], [4.014, 3.885, 2.358], [5.226, 7.52, 4.407], [0.949, 10.316, 6.092], [4.141, 4.08, 4.92], [2.235, 3.696, 9.041], [5.137, 8.302, 7.615], [3.27, 6.407, 5.978], [1.208, 1.151, 8.268], [6.827, 10.724, 6.545], [0.177, 10.691, 2.079], [10.543, 4.149, 10.19], [4.817, 10.469, 4.547], [3.797, 9.743, 9.579], [9.665, 6.649, 8.677], [8.945, 3.14, 1.088], [10.331, 4.957, 6.605], [10.335, 1.477, 10.412], [3.85, 10.465, 6.955], [3.86, 6.003, 8.566], [6.531, 6.089, 6.798], [9.385, 10.167, 5.996], [5.084, 0.382, 0.425], [7.9, 3.698, 5.838], [0.115, 8.728, 3.941], [7.414, 3.282, 3.225], [9.891, 6.792, 0.432], [5.546, 5.724, 1.204], [4.061, 4.058, 10.745], [1.799, 3.835, 3.809], [8.135, 8.634, 7.613], [7.706, 5.739, 4.266], [1.906, 0.457, 10.864], [7.382, 7.468, 1.096], [5.261, 2.038, 6.213], [2.873, 8.627, 4.689], [0.322, 5.506, 2.201], [0.887, 8.125, 1.551], [3.265, 1.552, 4.706], [9.996, 1.896, 6.887], [7.296, 8.621, 5.079], [1.503, 6.112, 10.862], [10.537, 10.136, 8.599], [2.812, 0.374, 2.516], [5.543, 4.077, 8.18], [10.765, 7.683, 6.571], [7.76, 5.209, 10.718], [2.553, 8.502, 7.577], [1.158, 6.006, 8.139], [5.26, 1.303, 2.826], [6.149, 6.91, 9.75]], "Si": [[3.968, 9.245, 8.119], [7.516, 2.682, 1.724], [2.44, 2.215, 8.302], [3.972, 0.702, 3.542], [6.676, 6.319, 0.207], [8.235, 4.208, 4.263], [10.315, 2.805, 0.343], [10.864, 9.149, 2.424], [7.889, 9.571, 6.357], [3.569, 7.179, 4.619], [3.229, 4.509, 3.611], [3.899, 2.694, 5.689], [8.841, 8.036, 0.766], [6.017, 0.334, 1.71], [0.483, 6.616, 1.08], [4.965, 4.215, 1.101], [10.627, 6.307, 7.36]]}}, "structure_relaxed_by_dft": {"cubic_cell_side_angstrom": 10.907, "positions_angstrom": {"Al": [[10.678, 9.06, 5.517], [2.51, 9.585, 6.041], [10.695, 0.369, 7.085], [9.016, 5.146, 9.609], [0.501, 0.344, 9.704], [5.515, 6.708, 8.185], [1.399, 0.879, 1.631], [3.687, 0.356, 10.34], [9.401, 3.477, 6.833], [9.384, 8.651, 8.786], [5.266, 0.332, 6.153], [6.742, 6.813, 5.196], [6.916, 4.336, 7.252], [1.194, 4.949, 9.649], [5.899, 9.131, 3.926], [2.654, 6.699, 7.51], [0.294, 4.005, 3.004], [4.108, 4.296, 9.069]], "O": [[7.473, 1.048, 1.578], [3.689, 1.589, 9.074], [2.79, 2.792, 6.833], [8.423, 4.146, 8.235], [9.773, 3.899, 3.991], [0.542, 2.638, 1.569], [9.295, 8.828, 2.074], [6.207, 3.192, 0.934], [6.179, 9.755, 2.372], [3.197, 6.126, 3.413], [8.866, 8.947, 10.368], [4.004, 3.849, 2.361], [5.214, 7.5, 4.405], [0.946, 10.31, 6.073], [4.149, 4.092, 4.913], [2.232, 3.683, 9.031], [5.132, 8.306, 7.604], [3.235, 6.393, 5.949], [1.205, 1.146, 8.252], [6.809, 10.694, 6.572], [0.182, 10.693, 2.094], [10.53, 4.15, 10.178], [4.818, 10.455, 4.546], [3.748, 9.712, 9.568], [9.658, 6.638, 8.674], [8.93, 3.14, 1.088], [10.302, 4.956, 6.581], [10.317, 1.482, 10.388], [3.836, 10.459, 6.94], [3.86, 6.001, 8.538], [6.511, 6.072, 6.796], [9.364, 10.151, 5.995], [5.084, 0.366, 0.414], [7.88, 3.694, 5.831], [0.11, 8.701, 3.939], [7.391, 3.264, 3.222], [9.873, 6.79, 0.439], [5.54, 5.702, 1.227], [4.04, 4.066, 10.731], [1.793, 3.829, 3.823], [8.132, 8.587, 7.602], [7.683, 5.731, 4.257], [1.898, 0.462, 10.85], [7.363, 7.466, 1.107], [5.28, 2.043, 6.198], [2.869, 8.623, 4.659], [0.345, 5.499, 2.19], [0.887, 8.133, 1.54], [3.278, 1.562, 4.696], [9.99, 1.901, 6.862], [7.273, 8.602, 5.082], [1.501, 6.126, 10.824], [10.525, 10.118, 8.583], [2.819, 0.38, 2.505], [5.516, 4.03, 8.156], [10.76, 7.68, 6.569], [7.757, 5.205, 10.723], [2.544, 8.486, 7.54], [1.158, 5.981, 8.121], [5.273, 1.295, 2.816], [6.13, 6.885, 9.745]], "Si": [[3.947, 9.235, 8.104], [7.503, 2.669, 1.717], [2.444, 2.204, 8.288], [3.98, 0.702, 3.535], [6.663, 6.307, 0.226], [8.214, 4.199, 4.253], [10.3, 2.806, 0.343], [10.85, 9.147, 2.426], [7.873, 9.547, 6.363], [3.553, 7.166, 4.591], [3.223, 4.498, 3.606], [3.914, 2.702, 5.682], [8.821, 8.035, 0.77], [6.02, 0.317, 1.699], [0.489, 6.619, 1.074], [4.951, 4.197, 1.106], [10.613, 6.299, 7.349]]}}, "run_times": ["melt and quench on the learned potential PET-MAD-S 1.6, 2 runs (99 atoms): 3,460 to 3,721 s each on 4 vCPUs (Intel Xeon).", "r²SCAN+rVV10 relaxation in VASP, 6 runs (96 to 99 atoms): 230 to 810 s each on 16 vCPUs (AMD EPYC, Intel Xeon).", "r²SCAN response to a field in VASP, 4 runs (96 to 99 atoms): 563 to 1,043 s each on 16 vCPUs (AMD EPYC, Intel Xeon).", "r²SCAN+rVV10 force constants in VASP, 4 runs (96 to 99 atoms): 433 to 552 s each on 16 vCPUs (AMD EPYC, Intel Xeon).", "r²SCAN+rVV10 elastic constants in VASP, 6 runs (96 to 99 atoms): 531 to 950 s each on 16 vCPUs (AMD EPYC, Intel Xeon).", "HSE06 levels in VASP, 4 runs (96 to 99 atoms): 93 to 117 s each on 16 vCPUs (AMD EPYC, Intel Xeon).", "r²SCAN optical spectrum in VASP, 4 runs (96 to 99 atoms): 354 to 503 s each on 16 vCPUs (AMD EPYC, Intel Xeon).", "melt and quench on the learned potential PET-MAD-S 1.6 (with VASP's single points, to correct its pressure), 4 runs (96 atoms): 4,427 to 5,344 s each on 4 vCPUs (AMD EPYC, Intel Xeon)."]}